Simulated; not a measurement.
{"material": "ScNi₂Ga on CdTe(001)", "family": "metallic compounds on III–V and II–VI semiconductors", "design": {"semiconductor": "CdTe", "face": "(001)", "contact": "ScNi2Ga"}, "name": "ScNi₂Ga on CdTe(001)", "semiconductor": "CdTe", "semiconductor_face": "(001)", "contact": "ScNi2Ga", "contact_structure": "relaxed from COD 1523490", "contact_space_group": "Fm-3m", "spin": "none, so any magnetic order is left out", "terminating_element": null, "segregated_element": null, "method": "Periodic cells of alternating semiconductor and contact, each with two interfaces and its own orientation of the contact, which takes the strain. The learned potential PET-MAD chose each cell's endings and arrangement. Our DFT code then relaxed all but the semiconductor's middle in r²SCAN (PAW, 480 eV). A barrier joins r²SCAN's Fermi level to the bulk's HSE06 band edges through the electrostatic potential in that middle, with spin–orbit coupling in the valence edge. It and the interface energy are means of the cell's two interfaces. The interface energy is against the bulk semiconductor and the strained contact, whose strain energy is the learned potential's, at the chemical potentials given, which are in the middle of any range that is left free, and against the pure element for any added atoms. That with no reservoir has each cell at the potentials that favour it least, of those that the two crystals allow. A relaxation has settled once its forces are under 0.12 eV/Å and the next step promises under 0.03 eV, or once they are under 0.35 eV/Å and two steps have gained under 0.03 eV.", "check_against_measurements": {"summary": "This method failed its comparison with measurements on such contacts. Against 47 published barriers of cleanly laid contacts on III–V crystals, nearly all pure metals and two on an antimony-covered face, it was 0.30 eV off (root mean square), and 0.19 eV too low on average. The difference between two contacts on one crystal was 0.22 eV off, which is worse than the 0.17 eV of predicting none, though the difference between two semiconductors under one metal did beat that. These compounds, the ordered alloys and interface energies are unchecked. So these values are this method's, and aren't known to be a real contact's.", "properties": {}}, "notes": ["every interface is clean and at 0 K; the search lets the outer 3 to 4 Å of each crystal mix, which for a reactive metal can take up most or all of the contact, as that may be only 11 Å thick", "the search is short and can miss the lowest arrangement, and the barriers have no image lowering or band bending", "the k-mesh is shifted to leave out the zone's centre, so states at a band's very edge aren't sampled; a negative barrier means that the Fermi level lies in the band, and its size is rough", "VASP supplied the band edges' small steps from the k-mesh to the true extrema, and the spin–orbit shift", "the comparison with measurements above has no II–VI crystal; in a separate one, electron barriers on ZnS, ZnTe and CdTe were nearly 0.4 eV too low"], "caution": "Some of these results are doubtful; see the notes after them.", "electron_barrier_eV": 0.11, "hole_barrier_eV": 1.14, "hse06_band_gap_eV": 1.24, "interface_energy_J_per_m2": 0.05, "interface_energy_with_no_reservoir_J_per_m2": 0.91, "values_are": "means over the cells", "cells_without_a_result": 0, "barrier_standard_error_eV": 0.14, "barrier_standard_error_is": "from these cells' scatter", "chemical_potentials_against_the_elements_eV": {"Cd": -0.57, "Te": -0.57, "Sc": -0.76, "Ni": -0.38, "Ga": -0.76}, "cells": [{"contact_face": "(100)", "contact_strains_percent": [-2.0, -2.0], "area_angstrom2": 86.1, "formula": "Cd28Ga24Ni40Sc26Te33", "electron_barrier_eV": 0.24, "hole_barrier_eV": 1.0, "interface_energy_J_per_m2": 0.17, "rough_electron_barriers_at_the_semiconductors_upper_and_lower_faces_from_the_field_in_its_middle_eV": [0.42, 0.06], "k_mesh": [4, 4, 1], "largest_force_eV_per_angstrom": 0.045, "relaxation_settled": true, "thickest_mixed_layer_angstrom": 2.8, "contact_atoms": 90, "contact_atoms_over_3.6_angstrom_from_the_semiconductors": 67, "structure_from_the_learned_potential": {"lattice_angstrom": [[9.278, 0.0, 0.0], [0.0, 9.278, 0.0], [-2.765, -3.601, 40.192]], "species": ["Sc", "Sc", "Sc", "Ga", "Sc", "Sc", "Ga", "Ga", "Ga", "Ga", "Ni", "Ni", "Ni", "Ni", "Ni", "Ni", "Ni", "Ni", "Ni", "Ni", "Ga", "Ga", "Ga", "Ga", "Te", "Sc", "Sc", "Sc", "Sc", "Sc", "Te", "Te", "Te", "Sc", "Te", "Cd", "Cd", "Cd", "Cd", "Te", "Te", "Te", "Te", "Cd", "Cd", "Cd", "Cd", "Te", "Te", "Te", "Te", "Cd", "Cd", "Cd", "Cd", "Te", "Te", "Te", "Te", "Cd", "Cd", "Cd", "Cd", "Te", "Te", "Te", "Te", "Cd", "Cd", "Cd", "Cd", "Te", "Te", "Te", "Te", "Cd", "Cd", "Cd", "Cd", "Te", "Te", "Te", "Te", "Cd", "Cd", "Cd", "Te", "Cd", "Te", "Te", "Te", "Sc", "Sc", "Sc", "Sc", "Sc", "Ga", "Ga", "Ga", "Ga", "Ga", "Ni", "Ni", "Ni", "Ni", "Ni", "Ni", "Ni", "Ni", "Ni", "Ni", "Ga", "Ga", "Ga", "Ga", "Sc", "Ga", "Sc", "Sc", "Sc", "Sc", "Ni", "Ni", "Ni", "Ni", "Ni", "Ni", "Ni", "Ni", "Ni", "Ni", "Sc", "Ga", "Sc", "Ga", "Sc", "Ga", "Sc", "Ga", "Sc", "Ga", "Ni", "Ni", "Ni", "Ni", "Ni", "Ni", "Ni", "Ni", "Ni", "Ni"], "cartesian_positions_angstrom": [[3.808, 4.908, -17.297], [7.561, 6.758, -17.294], [5.655, 1.205, -17.271], [2.868, 2.125, -17.28], [1.986, 8.621, -17.279], [0.108, 3.056, -17.276], [8.496, 0.261, -17.238], [1.056, 5.836, -17.204], [6.591, 3.974, -17.193], [4.742, 7.703, -17.198], [6.67, 8.603, -15.789], [7.599, 2.083, -15.751], [4.586, 3.02, -15.694], [1.077, 1.213, -15.697], [5.696, 5.89, -15.704], [3.717, 0.346, -15.656], [0.151, 7.697, -15.657], [8.492, 4.871, -15.657], [1.967, 3.936, -15.644], [2.917, 6.766, -15.607], [7.592, 6.744, -14.46], [3.887, 4.912, -14.45], [1.977, 8.604, -14.391], [9.32, 3.008, -14.29], [5.638, 1.201, -14.144], [6.61, 3.979, -14.033], [4.835, 7.646, -13.991], [1.113, 5.73, -13.979], [8.56, 0.259, -13.905], [2.687, 2.222, -13.787], [7.124, 7.739, -11.978], [1.556, 0.171, -11.721], [2.133, 4.629, -11.401], [0.124, 2.617, -11.245], [6.768, 3.715, -11.168], [8.669, 5.747, -10.508], [4.473, 4.586, -9.558], [6.019, 0.138, -9.544], [8.755, 0.094, -9.266], [0.051, 2.676, -8.257], [4.66, 7.066, -8.326], [0.042, 6.923, -8.079], [4.541, 2.191, -8.146], [6.948, 2.348, -6.586], [6.89, 6.933, -6.54], [2.245, 2.302, -6.514], [2.482, 6.953, -6.524], [6.959, 4.639, -4.92], [6.959, 9.278, -4.92], [2.32, 4.639, -4.92], [2.32, 9.278, -4.92], [0.0, 0.0, -3.28], [0.0, 4.639, -3.28], [4.639, 0.0, -3.28], [4.639, 4.639, -3.28], [0.0, 2.32, -1.64], [0.0, 6.959, -1.64], [4.639, 2.32, -1.64], [4.639, 6.959, -1.64], [2.32, 6.959, 0.0], [2.32, 2.32, 0.0], [6.959, 6.959, 0.0], [6.959, 2.32, 0.0], [2.32, 9.278, 1.64], [2.32, 4.639, 1.64], [6.959, 9.278, 1.64], [6.959, 4.639, 1.64], [4.639, 4.639, 3.28], [4.639, 0.0, 3.28], [9.278, 4.639, 3.28], [9.278, 0.0, 3.28], [4.639, 6.959, 4.92], [4.639, 2.32, 4.92], [9.278, 6.959, 4.92], [9.278, 2.32, 4.92], [6.933, 2.279, 6.547], [6.954, 7.084, 6.577], [2.318, 2.136, 6.526], [2.316, 7.114, 6.548], [2.793, 0.004, 8.25], [2.275, 4.605, 8.004], [6.851, 4.653, 8.124], [6.938, 0.054, 8.382], [0.304, 9.267, 9.352], [9.249, 4.516, 9.566], [4.493, 4.639, 9.679], [8.935, 6.934, 11.009], [6.507, 8.721, 11.233], [3.987, 7.021, 11.348], [0.373, 2.282, 11.376], [5.06, 2.428, 11.441], [7.494, 2.231, 13.425], [3.982, 0.366, 13.425], [1.919, 3.991, 13.478], [5.726, 6.02, 13.526], [0.07, 7.772, 13.632], [2.929, 6.841, 13.901], [6.645, 8.788, 13.971], [4.757, 3.187, 13.974], [1.056, 1.267, 13.965], [8.446, 4.981, 14.025], [2.105, 8.741, 15.112], [1.078, 5.863, 15.147], [3.822, 5.012, 15.172], [2.92, 2.188, 15.17], [6.612, 4.094, 15.228], [8.463, 0.462, 15.241], [7.526, 6.871, 15.257], [4.783, 7.81, 15.254], [0.14, 3.147, 15.268], [5.69, 1.32, 15.29], [0.149, 7.803, 16.737], [1.992, 4.073, 16.748], [5.685, 5.938, 16.761], [3.846, 0.377, 16.769], [2.905, 6.871, 16.783], [7.55, 2.256, 16.778], [4.752, 3.171, 16.823], [1.081, 1.283, 16.821], [6.636, 8.735, 16.844], [8.5, 5.032, 16.86], [3.83, 5.031, 18.306], [8.499, 0.384, 18.314], [0.152, 3.151, 18.311], [4.749, 7.795, 18.303], [5.69, 1.322, 18.311], [1.085, 5.958, 18.326], [1.994, 8.708, 18.319], [6.611, 4.101, 18.315], [7.551, 6.878, 18.327], [2.911, 2.233, 18.32], [0.132, 7.804, 19.855], [4.768, 3.17, 19.871], [5.689, 5.947, 19.869], [1.064, 1.304, 19.867], [1.996, 4.087, 19.873], [6.617, 8.73, 19.863], [7.555, 2.241, 19.862], [2.92, 6.872, 19.873], [3.844, 0.38, 19.872], [8.486, 5.02, 19.864], [1.069, 5.94, 21.404], [5.705, 1.303, 21.406], [6.646, 4.094, 21.415], [1.994, 8.728, 21.415], [2.92, 2.227, 21.432], [7.547, 6.87, 21.407], [8.466, 0.391, 21.398], [3.832, 5.033, 21.448], [4.749, 7.806, 21.43], [0.133, 3.173, 21.405]]}, "structure_relaxed_in_r2scan": {"lattice_angstrom": [[9.278, 0.0, 0.0], [0.0, 9.278, 0.0], [-2.759, -3.59, 40.22]], "species": ["Sc", "Sc", "Sc", "Ga", "Sc", "Sc", "Ga", "Ga", "Ga", "Ga", "Ni", "Ni", "Ni", "Ni", "Ni", "Ni", "Ni", "Ni", "Ni", "Ni", "Ga", "Ga", "Ga", "Ga", "Te", "Sc", "Sc", "Sc", "Sc", "Sc", "Te", "Te", "Te", "Sc", "Te", "Cd", "Cd", "Cd", "Cd", "Te", "Te", "Te", "Te", "Cd", "Cd", "Cd", "Cd", "Te", "Te", "Te", "Te", "Cd", "Cd", "Cd", "Cd", "Te", "Te", "Te", "Te", "Cd", "Cd", "Cd", "Cd", "Te", "Te", "Te", "Te", "Cd", "Cd", "Cd", "Cd", "Te", "Te", "Te", "Te", "Cd", "Cd", "Cd", "Cd", "Te", "Te", "Te", "Te", "Cd", "Cd", "Cd", "Te", "Cd", "Te", "Te", "Te", "Sc", "Sc", "Sc", "Sc", "Sc", "Ga", "Ga", "Ga", "Ga", "Ga", "Ni", "Ni", "Ni", "Ni", "Ni", "Ni", "Ni", "Ni", "Ni", "Ni", "Ga", "Ga", "Ga", "Ga", "Sc", "Ga", "Sc", "Sc", "Sc", "Sc", "Ni", "Ni", "Ni", "Ni", "Ni", "Ni", "Ni", "Ni", "Ni", "Ni", "Sc", "Ga", "Sc", "Ga", "Sc", "Ga", "Sc", "Ga", "Sc", "Ga", "Ni", "Ni", "Ni", "Ni", "Ni", "Ni", "Ni", "Ni", "Ni", "Ni"], "cartesian_positions_angstrom": [[3.804, 4.9, -17.289], [7.548, 6.744, -17.305], [5.655, 1.199, -17.276], [2.873, 2.114, -17.272], [1.99, 8.612, -17.298], [0.099, 3.037, -17.283], [8.483, 0.253, -17.24], [1.051, 5.822, -17.218], [6.587, 3.96, -17.198], [4.749, 7.699, -17.218], [6.658, 8.613, -15.773], [7.578, 2.068, -15.732], [4.596, 3.004, -15.678], [1.076, 1.2, -15.715], [5.676, 5.875, -15.712], [3.738, 0.313, -15.672], [0.155, 7.672, -15.699], [8.501, 4.85, -15.67], [1.97, 3.91, -15.671], [2.926, 6.791, -15.615], [7.605, 6.729, -14.493], [3.857, 4.908, -14.418], [1.958, 8.608, -14.424], [9.324, 2.996, -14.292], [5.623, 1.199, -14.132], [6.611, 4.007, -14.054], [4.856, 7.617, -14.031], [1.103, 5.707, -14.03], [8.556, 0.24, -13.938], [2.671, 2.213, -13.812], [7.135, 7.671, -12.014], [1.576, 0.216, -11.702], [2.103, 4.687, -11.399], [0.11, 2.648, -11.299], [6.762, 3.714, -11.162], [8.68, 5.743, -10.483], [4.468, 4.599, -9.546], [6.099, 0.177, -9.548], [8.81, 0.111, -9.263], [0.059, 2.714, -8.238], [4.656, 7.089, -8.327], [0.044, 6.936, -8.04], [4.539, 2.191, -8.151], [6.951, 2.351, -6.612], [6.878, 6.937, -6.554], [2.248, 2.306, -6.521], [2.487, 6.951, -6.534], [6.959, 4.639, -4.92], [6.959, 9.278, -4.92], [2.32, 4.639, -4.92], [2.32, 9.278, -4.92], [0.0, 0.0, -3.28], [0.0, 4.639, -3.28], [4.639, 0.0, -3.28], [4.639, 4.639, -3.28], [0.0, 2.32, -1.64], [0.0, 6.959, -1.64], [4.639, 2.32, -1.64], [4.639, 6.959, -1.64], [2.32, 6.959, 0.0], [2.32, 2.32, 0.0], [6.959, 6.959, 0.0], [6.959, 2.32, 0.0], [2.32, 9.278, 1.64], [2.32, 4.639, 1.64], [6.959, 9.278, 1.64], [6.959, 4.639, 1.64], [4.639, 4.639, 3.28], [4.639, 0.0, 3.28], [9.278, 4.639, 3.28], [9.278, 0.0, 3.28], [4.639, 6.959, 4.92], [4.639, 2.32, 4.92], [9.278, 6.959, 4.92], [9.278, 2.32, 4.92], [6.933, 2.281, 6.564], [6.958, 7.08, 6.597], [2.314, 2.142, 6.537], [2.314, 7.109, 6.56], [2.788, 0.005, 8.24], [2.279, 4.607, 7.996], [6.855, 4.653, 8.121], [6.93, 0.053, 8.359], [0.295, 9.261, 9.35], [9.254, 4.519, 9.585], [4.494, 4.666, 9.704], [8.947, 6.945, 11.0], [6.508, 8.671, 11.275], [3.945, 7.032, 11.338], [0.403, 2.259, 11.369], [5.05, 2.446, 11.438], [7.5, 2.221, 13.414], [3.992, 0.358, 13.419], [1.929, 3.981, 13.487], [5.705, 6.023, 13.53], [0.08, 7.763, 13.677], [2.933, 6.844, 13.94], [6.65, 8.789, 13.986], [4.766, 3.176, 13.988], [1.054, 1.27, 13.986], [8.433, 4.984, 13.988], [2.119, 8.761, 15.12], [1.087, 5.836, 15.142], [3.8, 4.986, 15.174], [2.933, 2.188, 15.181], [6.608, 4.096, 15.221], [8.46, 0.476, 15.254], [7.499, 6.859, 15.257], [4.779, 7.814, 15.257], [0.13, 3.147, 15.272], [5.693, 1.328, 15.291], [0.146, 7.805, 16.727], [1.992, 4.072, 16.759], [5.678, 5.939, 16.764], [3.856, 0.379, 16.773], [2.899, 6.867, 16.785], [7.547, 2.259, 16.781], [4.757, 3.176, 16.832], [1.083, 1.289, 16.829], [6.635, 8.732, 16.845], [8.494, 5.028, 16.85], [3.832, 5.035, 18.321], [8.506, 0.38, 18.319], [0.146, 3.158, 18.313], [4.748, 7.79, 18.311], [5.689, 1.322, 18.318], [1.071, 5.96, 18.336], [1.992, 8.706, 18.322], [6.621, 4.109, 18.332], [7.563, 6.875, 18.343], [2.915, 2.23, 18.334], [0.136, 7.808, 19.872], [4.77, 3.17, 19.886], [5.691, 5.947, 19.882], [1.063, 1.306, 19.877], [1.994, 4.091, 19.879], [6.621, 8.731, 19.87], [7.556, 2.242, 19.864], [2.919, 6.871, 19.879], [3.841, 0.376, 19.877], [8.487, 5.016, 19.872], [1.071, 5.95, 21.416], [5.703, 1.298, 21.4], [6.645, 4.092, 21.437], [1.987, 8.742, 21.433], [2.909, 2.221, 21.433], [7.552, 6.873, 21.417], [8.471, 0.4, 21.415], [3.839, 5.03, 21.446], [4.75, 7.808, 21.423], [0.137, 3.17, 21.403]]}}, {"contact_face": "(311)", "contact_strains_percent": [3.3, -6.6], "area_angstrom2": 86.1, "formula": "Cd27Ga18Ni36Sc22Te33", "electron_barrier_eV": -0.03, "hole_barrier_eV": 1.28, "interface_energy_J_per_m2": -0.08, "rough_electron_barriers_at_the_semiconductors_upper_and_lower_faces_from_the_field_in_its_middle_eV": [-0.11, 0.04], "depth_of_the_deepest_atom_whose_bonding_differs_from_the_bulks_angstrom": 3.5, "k_mesh": [4, 4, 1], "largest_force_eV_per_angstrom": 0.086, "relaxation_settled": true, "thickest_mixed_layer_angstrom": 0.9, "contact_atoms": 76, "contact_atoms_over_3.6_angstrom_from_the_semiconductors": 50, "structure_from_the_learned_potential": {"lattice_angstrom": [[9.278, 0.0, 0.0], [0.0, 9.278, 0.0], [-0.093, -5.318, 38.041]], "species": ["Ni", "Ga", "Ga", "Ga", "Ni", "Ni", "Ni", "Sc", "Ni", "Sc", "Ni", "Ni", "Ni", "Ni", "Ga", "Ga", "Ga", "Ni", "Ni", "Ni", "Sc", "Sc", "Sc", "Sc", "Te", "Te", "Te", "Te", "Te", "Cd", "Cd", "Cd", "Te", "Te", "Te", "Te", "Cd", "Cd", "Cd", "Cd", "Te", "Te", "Te", "Te", "Cd", "Cd", "Cd", "Cd", "Te", "Te", "Te", "Te", "Cd", "Cd", "Cd", "Cd", "Te", "Te", "Te", "Te", "Cd", "Cd", "Cd", "Cd", "Te", "Te", "Te", "Te", "Cd", "Cd", "Cd", "Cd", "Te", "Te", "Te", "Te", "Cd", "Cd", "Cd", "Te", "Cd", "Te", "Sc", "Te", "Te", "Ni", "Ni", "Sc", "Sc", "Sc", "Sc", "Ni", "Ga", "Ga", "Ga", "Ni", "Ni", "Ni", "Sc", "Sc", "Ni", "Ni", "Ni", "Ni", "Ni", "Ga", "Ga", "Ga", "Ni", "Sc", "Sc", "Sc", "Ni", "Ni", "Ni", "Ga", "Ga", "Ga", "Ni", "Ni", "Ni", "Sc", "Sc", "Sc", "Ni", "Ni", "Ni", "Ga", "Ga", "Ga", "Ni", "Ni", "Ni", "Sc", "Sc", "Sc"], "cartesian_positions_angstrom": [[-0.88, 6.248, -16.998], [0.57, 1.717, -16.645], [3.866, 7.643, -16.64], [6.725, 4.529, -16.469], [4.505, 9.904, -16.136], [2.836, 2.312, -16.225], [2.409, 6.447, -15.232], [6.717, 7.691, -15.65], [5.135, 2.941, -15.479], [0.566, 4.572, -15.668], [-0.658, 9.526, -15.242], [4.934, 5.685, -15.184], [1.983, 9.106, -15.16], [7.879, 2.761, -15.133], [6.303, 0.943, -14.5], [3.129, 4.115, -14.625], [0.176, 7.293, -14.686], [4.404, 8.217, -14.406], [7.714, 5.556, -14.492], [1.193, 2.302, -14.437], [3.48, 1.298, -13.609], [2.995, 6.616, -12.931], [5.95, 3.8, -13.266], [-0.275, 10.119, -12.958], [5.947, 6.762, -12.931], [-0.318, 3.824, -12.952], [2.023, 8.948, -11.388], [3.292, 3.884, -11.774], [6.314, 1.263, -11.716], [4.448, 9.429, -9.82], [4.501, 4.65, -9.381], [9.576, -0.068, -8.91], [4.696, 7.112, -8.181], [9.3, 6.597, -8.305], [-0.002, 2.56, -8.388], [4.623, 2.275, -7.962], [7.164, 2.312, -6.537], [7.144, 6.965, -6.538], [2.119, 2.329, -6.523], [2.234, 6.954, -6.556], [6.959, 4.639, -4.92], [6.959, 9.278, -4.92], [2.32, 4.639, -4.92], [2.32, 9.278, -4.92], [0.0, 0.0, -3.28], [0.0, 4.639, -3.28], [4.639, 0.0, -3.28], [4.639, 4.639, -3.28], [0.0, 2.32, -1.64], [0.0, 6.959, -1.64], [4.639, 2.32, -1.64], [4.639, 6.959, -1.64], [2.32, 6.959, 0.0], [2.32, 2.32, 0.0], [6.959, 6.959, 0.0], [6.959, 2.32, 0.0], [2.32, 9.278, 1.64], [2.32, 4.639, 1.64], [6.959, 9.278, 1.64], [6.959, 4.639, 1.64], [4.639, 4.639, 3.28], [4.639, 0.0, 3.28], [9.278, 4.639, 3.28], [9.278, 0.0, 3.28], [4.639, 6.959, 4.92], [4.639, 2.32, 4.92], [9.278, 6.959, 4.92], [9.278, 2.32, 4.92], [6.95, 2.153, 6.59], [7.001, 7.018, 6.606], [2.326, 2.416, 6.493], [2.326, 7.036, 6.473], [1.899, 4.738, 7.962], [2.384, 0.091, 8.16], [7.152, 4.558, 8.189], [6.807, 9.146, 8.628], [4.493, 4.796, 8.614], [0.05, 0.591, 9.617], [3.634, 0.297, 10.704], [0.917, 3.008, 10.969], [7.898, 4.96, 11.043], [4.079, 5.827, 11.261], [6.253, 7.944, 11.52], [0.202, 8.163, 12.365], [6.416, 2.118, 12.476], [4.758, 0.242, 12.948], [7.646, 6.501, 13.082], [3.086, 7.763, 13.202], [9.122, 1.671, 13.205], [5.753, 4.829, 13.426], [2.327, 4.275, 13.3], [1.165, 6.449, 14.036], [2.887, 1.424, 14.101], [8.842, 4.738, 14.261], [5.752, 7.667, 14.347], [1.14, 9.23, 14.768], [7.385, 3.015, 14.843], [3.794, 5.85, 15.031], [5.483, 1.386, 15.175], [8.536, 7.595, 15.243], [0.887, 2.736, 15.15], [3.882, 8.78, 15.515], [6.88, 5.79, 15.592], [3.267, 3.393, 15.465], [1.501, 4.99, 15.912], [8.483, 1.128, 16.1], [2.071, 7.33, 16.15], [5.417, 4.026, 16.218], [6.631, 8.713, 16.516], [8.39, 4.011, 16.95], [2.128, 1.081, 16.837], [4.949, 6.918, 17.075], [0.275, 8.522, 17.396], [3.407, 5.033, 17.452], [6.586, 2.138, 17.387], [1.658, 3.607, 18.104], [4.817, 0.442, 17.963], [7.822, 6.736, 17.941], [2.905, 8.357, 18.207], [6.289, 4.95, 18.307], [0.03, 1.913, 18.389], [7.54, 0.158, 18.779], [1.412, 6.413, 18.8], [4.556, 3.216, 18.858], [8.853, 4.736, 19.392], [2.766, 1.53, 19.35], [5.844, 7.68, 19.362], [0.977, 9.226, 19.614], [4.198, 5.996, 19.722], [7.341, 2.886, 19.608], [2.561, 4.354, 20.255], [5.622, 1.139, 20.241], [8.546, 7.475, 20.2], [6.801, 5.571, 20.842], [0.798, 2.716, 20.787], [3.704, 8.667, 20.741]]}, "structure_relaxed_in_r2scan": {"lattice_angstrom": [[9.278, 0.0, 0.0], [0.0, 9.278, 0.0], [-0.081, -5.312, 38.035]], "species": ["Ni", "Ga", "Ga", "Ga", "Ni", "Ni", "Ni", "Sc", "Ni", "Sc", "Ni", "Ni", "Ni", "Ni", "Ga", "Ga", "Ga", "Ni", "Ni", "Ni", "Sc", "Sc", "Sc", "Sc", "Te", "Te", "Te", "Te", "Te", "Cd", "Cd", "Cd", "Te", "Te", "Te", "Te", "Cd", "Cd", "Cd", "Cd", "Te", "Te", "Te", "Te", "Cd", "Cd", "Cd", "Cd", "Te", "Te", "Te", "Te", "Cd", "Cd", "Cd", "Cd", "Te", "Te", "Te", "Te", "Cd", "Cd", "Cd", "Cd", "Te", "Te", "Te", "Te", "Cd", "Cd", "Cd", "Cd", "Te", "Te", "Te", "Te", "Cd", "Cd", "Cd", "Te", "Cd", "Te", "Sc", "Te", "Te", "Ni", "Ni", "Sc", "Sc", "Sc", "Sc", "Ni", "Ga", "Ga", "Ga", "Ni", "Ni", "Ni", "Sc", "Sc", "Ni", "Ni", "Ni", "Ni", "Ni", "Ga", "Ga", "Ga", "Ni", "Sc", "Sc", "Sc", "Ni", "Ni", "Ni", "Ga", "Ga", "Ga", "Ni", "Ni", "Ni", "Sc", "Sc", "Sc", "Ni", "Ni", "Ni", "Ga", "Ga", "Ga", "Ni", "Ni", "Ni", "Sc", "Sc", "Sc"], "cartesian_positions_angstrom": [[-0.896, 6.234, -16.97], [0.59, 1.707, -16.633], [3.853, 7.675, -16.625], [6.723, 4.528, -16.484], [4.516, 9.914, -16.127], [2.842, 2.314, -16.203], [2.419, 6.432, -15.236], [6.717, 7.722, -15.665], [5.147, 2.96, -15.486], [0.587, 4.58, -15.682], [-0.67, 9.538, -15.243], [4.961, 5.698, -15.158], [2.026, 9.135, -15.175], [7.884, 2.789, -15.113], [6.313, 0.976, -14.509], [3.15, 4.119, -14.64], [0.169, 7.287, -14.706], [4.415, 8.201, -14.397], [7.707, 5.556, -14.503], [1.163, 2.318, -14.433], [3.496, 1.32, -13.649], [3.025, 6.602, -12.952], [5.938, 3.812, -13.269], [-0.279, 10.14, -12.984], [5.98, 6.77, -12.924], [-0.322, 3.853, -12.949], [2.013, 8.94, -11.415], [3.259, 3.882, -11.76], [6.326, 1.282, -11.694], [4.449, 9.412, -9.882], [4.508, 4.616, -9.4], [9.594, -0.064, -8.993], [4.687, 7.093, -8.184], [9.284, 6.609, -8.305], [0.0, 2.561, -8.371], [4.626, 2.237, -7.957], [7.151, 2.31, -6.555], [7.119, 6.965, -6.559], [2.131, 2.33, -6.543], [2.232, 6.952, -6.588], [6.959, 4.639, -4.92], [6.959, 9.278, -4.92], [2.32, 4.639, -4.92], [2.32, 9.278, -4.92], [0.0, 0.0, -3.28], [0.0, 4.639, -3.28], [4.639, 0.0, -3.28], [4.639, 4.639, -3.28], [0.0, 2.32, -1.64], [0.0, 6.959, -1.64], [4.639, 2.32, -1.64], [4.639, 6.959, -1.64], [2.32, 6.959, 0.0], [2.32, 2.32, 0.0], [6.959, 6.959, 0.0], [6.959, 2.32, 0.0], [2.32, 9.278, 1.64], [2.32, 4.639, 1.64], [6.959, 9.278, 1.64], [6.959, 4.639, 1.64], [4.639, 4.639, 3.28], [4.639, 0.0, 3.28], [9.278, 4.639, 3.28], [9.278, 0.0, 3.28], [4.639, 6.959, 4.92], [4.639, 2.32, 4.92], [9.278, 6.959, 4.92], [9.278, 2.32, 4.92], [6.957, 2.168, 6.616], [7.003, 6.995, 6.634], [2.32, 2.4, 6.513], [2.327, 7.026, 6.497], [1.89, 4.726, 7.969], [2.393, 0.077, 8.161], [7.164, 4.555, 8.201], [6.802, 9.162, 8.564], [4.497, 4.781, 8.632], [0.04, 0.551, 9.638], [3.6, 0.359, 10.741], [0.934, 2.942, 10.986], [7.929, 4.919, 11.115], [4.041, 5.822, 11.239], [6.238, 7.931, 11.564], [0.21, 8.138, 12.371], [6.368, 2.15, 12.439], [4.743, 0.225, 12.974], [7.616, 6.495, 13.109], [3.103, 7.719, 13.207], [9.057, 1.63, 13.235], [5.702, 4.844, 13.434], [2.29, 4.262, 13.358], [1.167, 6.45, 14.056], [2.871, 1.431, 14.112], [8.855, 4.742, 14.285], [5.772, 7.681, 14.354], [1.148, 9.198, 14.757], [7.374, 3.033, 14.846], [3.779, 5.818, 15.021], [5.482, 1.413, 15.177], [8.528, 7.596, 15.286], [0.855, 2.712, 15.158], [3.864, 8.806, 15.479], [6.915, 5.735, 15.561], [3.24, 3.371, 15.505], [1.486, 4.982, 15.937], [8.473, 1.122, 16.114], [2.097, 7.312, 16.154], [5.384, 4.052, 16.215], [6.607, 8.779, 16.5], [8.404, 4.031, 16.944], [2.146, 1.068, 16.827], [4.973, 6.931, 17.035], [0.318, 8.51, 17.414], [3.405, 5.088, 17.495], [6.566, 2.167, 17.388], [1.68, 3.606, 18.08], [4.826, 0.455, 17.975], [7.824, 6.755, 17.947], [2.946, 8.322, 18.215], [6.286, 4.981, 18.302], [0.049, 1.924, 18.412], [7.556, 0.168, 18.773], [1.403, 6.412, 18.803], [4.572, 3.234, 18.871], [8.851, 4.73, 19.411], [2.772, 1.531, 19.356], [5.853, 7.7, 19.344], [0.995, 9.228, 19.621], [4.2, 6.032, 19.723], [7.35, 2.891, 19.613], [2.575, 4.377, 20.23], [5.628, 1.156, 20.24], [8.561, 7.475, 20.191], [6.805, 5.585, 20.86], [0.806, 2.718, 20.802], [3.717, 8.688, 20.765]]}}], "notes_on_the_results": {"notes": ["in cells 1 and 2 the two interfaces together are rich in the semiconductor's anions, as the search could choose among a face's endings and add atoms; a real contact with fewer to draw on could have another barrier", "at electron barriers under 0.12 eV the Fermi level is inside r²SCAN's own conduction band, whose electrons may hold the barrier up", "in 1 of its 2 cells the two crystals have mixed, so the interface isn't abrupt: the barrier there is that of the mixed layer found, and not of the contact's own crystal and face, and the interface energy includes the heat of that reaction, as far as this thin cell and short search let it go", "the search could add or remove atoms at the chemical potentials given, as if from a reservoir, and the interface energy includes what that gained; had the two crystals been their only source, with pure elements left over, the same cells would give 0.91 J/m², or less if those elements reacted in turn", "the calculated gap is 0.2 to 0.4 eV narrower than the measured one"]}, "run_times": ["structure search with the learned potential PET-MAD, 2 runs (136 to 151 atoms): 1,135 to 1,156 s each on 16 vCPUs (AMD EPYC).", "r²SCAN relaxation in our DFT code, 2 runs (136 to 151 atoms): 325 to 640 s each on 16 vCPUs (AMD EPYC, Intel Xeon).", "r²SCAN single point in our DFT code (151 atoms): 758 s on 60 vCPUs (AMD EPYC).", "r²SCAN single point in our DFT code (136 atoms): 231 s on 60 vCPUs (Intel Xeon)."]}